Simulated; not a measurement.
{"formula": "BaSr3Co4O12", "space_group": "P1", "property": "magnetic ground state among collinear orders", "method": {"name": "r²SCAN+U (U = 2.3 eV on Co)", "program": "dft", "known_error": "On oxides and halides with a U in our tests, it told rightly whether a magnet has a net moment or is an antiferromagnet in 158 of 184, missed measured ordered moments by 0.3 μB on average, and gave an order to 10 of 11 that really have none. Its competing phases and elements may have used one too. Put on one zero, their energies agreed within 0.13 meV per atom in nine of ten, but about one magnetic run in fifty ended in another state."}, "notes": ["The moments are spins alone, and a site's is that within a sphere whose radius is about 0.4 of its atom's shortest bond.", "A label such as Co4 counts that element's sites, in the structure's order.", "In our tests on oxides, the gap in r²SCAN with a U missed measured ones by 0.5 eV on average, and was about as often too wide as too narrow.", "With a U, an order of the d orbitals can distort a crystal far more than it really does."], "caution": "Some of these results are doubtful; see the notes after them.", "structure": {"cell": {"a": 4.857, "b": 5.493, "c": 9.394, "alpha": 90.08, "beta": 90.68, "gamma": 90.03}, "sites": [["Ba", "1a", 0, 0, 0], ["Sr", "1a", 0.012, 0.5001, 0.5017], ["Sr", "1a", 0.5037, 0.4985, 0.1692], ["Sr", "1a", 0.5166, 0.9992, 0.6674], ["Co", "1a", 0.1762, 0.4996, 0.8305], ["Co", "1a", 0.3529, 0.9995, 0.3407], ["Co", "1a", 0.6762, 0.4997, 0.8301], ["Co", "1a", 0.8533, 0.9998, 0.3405], ["O", "1a", 0.095, 0.2271, 0.2662], ["O", "1a", 0.1063, 0.772, 0.2662], ["O", "1a", 0.119, 0, 0.4923], ["O", "1a", 0.4082, 0.4998, 0.6797], ["O", "1a", 0.4323, 0.7233, 0.9081], ["O", "1a", 0.4355, 0.2757, 0.9077], ["O", "1a", 0.5893, 0.0002, 0.1886], ["O", "1a", 0.6078, 0.2251, 0.4153], ["O", "1a", 0.6177, 0.7742, 0.415], ["O", "1a", 0.9141, 0.7223, 0.7521], ["O", "1a", 0.9174, 0.277, 0.7519], ["O", "1a", 0.9365, 0.4999, 0.9828]], "relaxed_in": "r²SCAN+U (U = 2.3 eV on Co)", "starting_structure": "a calculated one from the Materials Project"}, "values": {"magnetic_order": "ferrimagnetic", "kind_of_order_is_decided_in_this_method": true, "net_moment_μB_per_formula_unit": 0.0, "site_moments_μB": {"Co4": 0.93, "Co2": -0.93, "Co3": -0.92, "Co1": 0.92, "O3": -0.07, "O12": 0.11, "O7": -0.08, "O4": 0.08, "O1": 0.09, "O10": -0.05, "O9": 0.07, "O6": -0.07, "O5": -0.04}, "list_of_orders_from_another_structure_or_filling": [{"order": "spins opposed in none of the Co–Co pairs at 2.42 Å, none at 4.85 Å and all at 5.36 Å", "energy_meV_per_magnetic_atom": -1.0}, {"order": "spins opposed in half of the Co–Co pairs at 2.42 Å, none at 4.85 Å and half at 5.36 Å", "energy_meV_per_magnetic_atom": -0.3}, {"order": "spins opposed in all of the Co–Co pairs at 2.42 Å, none at 4.85 Å and none at 5.36 Å", "energy_meV_per_magnetic_atom": -0.3}, {"order": "parallel spins", "energy_meV_per_magnetic_atom": 0}]}, "ground_state": {"method": "r²SCAN+U", "program": "dft", "energy_above_hull_meV_per_atom": 8}, "notes_on_the_results": {"notes": ["By their coarse meshes of k-points, the list's energies can be several meV off.", "The runs in the list of orders had another structure, spin state or filling of the orbitals than the ground state, so their energies don't measure the coupling of its spins.", "The crystal's relaxation moved far from the starting structure.", "The crystal's structure is within 0.1 Å of space group Pm.", "The crystal's relaxation began in space group Pmm2 with 20 atoms in the primitive cell, and didn't keep that symmetry.", "Its opposed Co moments are equal, as in an antiferromagnet, and it counts as ferrimagnetic only because no symmetry relates their sites. Spins are opposed in all of the Co1–Co3 pairs at 2.43 Å and in all of the Co2–Co4 pairs at 2.43 Å.", "This is the lowest state found from 47 collinear starts. The list's distances and energies, per Co, are from rougher runs with fewer k-points, on one structure from earlier in the search, far from the final one. The order that ends lowest has all at 2.42 Å, none at 4.85 Å and all at 5.36 Å opposed. With the two compared states relaxed and with the full k-points, this state lies 2.2 meV per Co below parallel spins. The order that is lowest in the list ends 29 meV per Co above this one. It seems to lack the change of structure that this one has. So that difference may be no coupling of the spins, and the pattern of the opposed spins is in doubt. The list leaves out further states, from +1.7 up.", "Parallel spins gain 28 meV per Co by a distortion that changes the crystal's symmetry, to which an opposed order led, and the comparison allows for that.", "The electrons with a U may settle in several states, and this is the lowest that a search found in this cell. The orbitals with a U have less symmetry than the starting structure, and the atoms were free to follow. A run that starts from free atoms' orbitals, with high parallel spins, ends instead in another insulating state. That lies 4 meV per atom above the lowest state that a search of the orbitals finds, with both on a starting guess that a learned potential had relaxed and DFT hadn't."]}}